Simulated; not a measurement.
{"formula": "CrPaSiO6", "space_group": "P-31c", "property": "electric field gradients and quadrupole couplings", "method": {"name": "r²SCAN+U (U = 1 eV on Cr)", "program": "dft", "known_error": "In our tests on 74 crystals, none a known magnet or with a U, 83 quadrupole couplings lay typically 10% from the measured ones, but small ones can be far off, and in four salts with nearly degenerate d orbitals Fe's Mössbauer splittings were mostly 1.6 to 3 times too large."}, "notes": ["The gradients are for atoms at rest. Vzz is the tensor's principal value of largest size. A coupling is the size of eQVzz/h, for the isotope's tabulated quadrupole moment Q (Stone, IAEA, INDC(NDS)-0833, 2021).", "Spin–orbit coupling is left out, which can move the gradients at and beside Pa. In our tests it moved some heavy elements' by next to nothing, and Bi's in Bi₂Se₃ by over half.", "The gradients are those of the magnetic state, whose order, uneven filling of the orbitals or slight distortion can give a site a gradient or an asymmetry that the structure's symmetry forbids. Where it makes a site's atoms differ, the largest is given. An NQR line leaves out the hyperfine field of that order, which would split it.", "The remaining notes are on the crystal's structure and ground state.", "Few compounds of Pa have been made, so a missing competing phase is likelier than usual.", "In our tests on oxides, the gap in r²SCAN with a U missed measured ones by 0.5 eV on average, and was about as often too wide as too narrow.", "r²SCAN+U can choose the wrong magnetic order, or give one to a crystal that really has none."], "values": {"sites": {"Cr": {"Vzz_1e21_V_per_m2": 0.66, "asymmetry": 0.0, "isotope": "53Cr", "quadrupole_coupling_size_MHz": 2.39, "highest_NQR_line_MHz": 1.2}, "Pa": {"Vzz_1e21_V_per_m2": null}, "Si": {"Vzz_1e21_V_per_m2": 0.011, "asymmetry": 0.0}, "O": {"Vzz_1e21_V_per_m2": 8.02, "asymmetry": 0.62, "Vzz_axis": "at 23° to its shortest bond (to Si)", "isotope": "17O", "quadrupole_coupling_size_MHz": 4.96, "highest_NQR_line_MHz": 1.4}}}, "structure": {"cell": {"a": 5.149, "c": 8.323}, "sites": [["Cr", "2b", 0, 0, 0], ["Pa", "2c", "1/3", "2/3", 0.25], ["Si", "2d", "2/3", "1/3", 0.25], ["O", "12i", 0.0553, 0.365, 0.6285]], "relaxed_in": "r²SCAN+U (U = 1 eV on Cr)", "starting_structure": "a calculated one from the Alexandria database"}, "ground_state": {"method": "r²SCAN+U", "program": "dft", "energy_above_hull_meV_per_atom": 321, "magnetic_order": "antiferromagnetic"}, "notes_on_the_results": {"notes": ["In 10²¹ V/m², Vzz comes out as +69.3 (asymmetry 0.00) at Pa. That isn't given as a value, since the f shell may be partly filled, and this calculation can't be relied on for which of its orbitals are filled.", "By Löwdin's projections, O's p orbital along the axis of Vzz holds 1.56 electrons, and the two across it 1.69 each on average. These counts move charge from anions to cations, so they compare only between sites with like neighbours, and to about 0.03 electron. In our tests an imbalance of under 0.2 electron followed the gradient poorly."]}, "run_times": {"this_property": ["r²SCAN+U single point with electric field gradients (18 atoms, 245 k-points, spin-polarised): 19 s on 16 vCPUs (Intel Xeon).", "r²SCAN+U single point (18 atoms, 245 k-points, spin-polarised): 24 s on 16 vCPUs (Intel Xeon).", "Together these used 11 vCPU-minutes."]}}